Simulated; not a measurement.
{"formula": "KTaS4", "space_group": "C2/c", "property": "Bader charges", "method": {"name": "r²SCAN+rVV10, with Bader's analysis of the density", "program": "our DFT code", "known_error": "In our tests on over 100 crystals, our DFT code's and VASP's mean charges of an element differed by 0.01 e in the median, and by about 0.3 e at most, in perchlorates, where our DFT code's match a calculation with all the electrons."}, "notes": ["Sites are numbered by element in the order of the structure's list, and are given only where an element's atoms differ by 0.05 e or more.", "A Bader charge is not an oxidation state: in a salt it's usually smaller, and in an alloy it also counts how the atoms share the space.", "Our own script averages the atoms' charges, and gives any maximum of the density on a bond between two like atoms of a non-metal or metalloid to those atoms.", "The values leave out spin–orbit coupling.", "The remaining notes are on the crystal's structure and ground state.", "The gap in r²SCAN+rVV10 is typically 20 to 30% too narrow, by our tests."], "values": {"mean_charges_e": {"K": 0.84, "Ta": 2.18, "S": -0.76}, "charges_of_unlike_sites_e": {"S1": -0.5, "S2": -1.02}, "mean_basin_volumes_Å3": {"K": 21.1, "Ta": 12.5, "S": 30.1}}, "structure": {"cell": {"a": 7.744, "b": 12.218, "c": 6.527, "beta": 92.62}, "sites": [["K", "4e", 0, 0.1339, 0.25], ["Ta", "4e", 0, 0.5603, 0.25], ["S", "8f", 0.1064, 0.2621, 0.6588], ["S", "8f", 0.2079, 0.4765, 0.0286]], "relaxed_in": "r²SCAN+rVV10", "starting_structure": "a calculated one from the Alexandria database"}, "ground_state": {"method": "r²SCAN+rVV10", "program": "our DFT code", "energy_above_hull_meV_per_atom": 49, "magnetic_order": "none"}, "run_times": {"this_property": ["Our DFT code, r²SCAN+rVV10 single point with Bader charges (12 atoms, 120 k-points): 8 s on 16 vCPUs (Intel Xeon)."]}}